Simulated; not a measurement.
{"formula": "BaLaGa3O7", "space_group": "Cmm2", "property": "refractive index and optical absorption", "method": {"name": "r²SCAN by independent particles, moved to HSE06's gap, without excitons, local fields, phonons or spin–orbit coupling", "program": "dft", "known_error": "In our tests on 54 crystals with direct gaps over 1.2 eV, it missed the refractive index measured below the gap by 3% on average, while Abbe numbers were about a quarter too high, and absorption near the edge was often only half the measured."}, "notes": ["r²SCAN misplaces the f levels of La, so the transitions from or to them are unreliable.", "The remaining notes are on the crystal's structure and ground state.", "The gap in r²SCAN is typically 20 to 30% too narrow, by our tests."], "structure": {"cell": {"a": 11.473, "b": 11.628, "c": 5.42}, "sites": [["Ba", "4e", 0, 0.1625, 0], ["La", "4d", 0.3384, 0, 0.0168], ["Ga", "4c", 0.25, 0.25, 0.498], ["Ga", "4d", 0.1488, 0, 0.4743], ["Ga", "4e", 0, 0.3609, 0.5368], ["O", "2a", 0, 0, 0.3565], ["O", "2b", 0, 0.5, 0.7061], ["O", "4d", 0.1596, 0, 0.8051], ["O", "4e", 0, 0.3748, 0.2037], ["O", "8f", 0.1274, 0.2955, 0.6927], ["O", "8f", 0.2166, 0.123, 0.3021]], "relaxed_in": "r²SCAN", "starting_structure": "a calculated one from the Alexandria database"}, "values": {"refractive_index_at_long_wavelengths": 1.81, "electronic_permittivity": 3.29, "refractive_index_at_589_nm": 1.84, "refractive_index_at_589_nm_by_polarisation": {"along a": 1.85, "along b": 1.82, "along c": 1.85}, "birefringence_at_long_wavelengths": 0.032, "birefringence_at_589_nm": 0.033, "abbe_number": 43, "onset_of_direct_absorption_at_1_per_μm_eV": 5.15, "onset_above_band_gap_eV": 0.03, "onset_of_direct_absorption_at_10_per_μm_eV": 5.99, "direct_absorption_at_589_nm_per_μm": 0, "efficiency_of_an_ideal_solar_cell_0.5_μm_thick_by_direct_absorption_percent": 0.0}, "ground_state": {"method": "r²SCAN", "program": "dft", "energy_above_hull_meV_per_atom": 0, "magnetic_order": "none"}, "notes_on_the_results": {"notes": ["Every transition is moved up by 1.07 eV, which makes the least direct gap 5.12 eV, as in HSE06. That is also its band gap.", "The transition across r²SCAN's least direct gap, at Γ, is allowed: its Kane energy 2|p|²/m is 3.99 eV, as a mean over polarisations (6.2 along a, 5.8 along b and 0.00 along c). That is summed over the 2 transitions within about 0.03 eV of the lowest.", "Some polarisation reaches 1 per μm at 5.13 eV, and at 5.41 eV all of them do, a spread of 0.28 eV. By axis, it is first reached at 5.15 eV along a, 5.13 eV along b and 5.41 eV along c.", "Up to 12 eV, the mean ε₂, smoothed, has peaks of 3.1 at 7.7 eV and 3.7 at 9.5 eV.", "The onsets share the error of HSE06's gap. In our tests on crystals other than halides to which it gave 4 to 6 eV, HSE06 missed 14 measured band gaps by 0.4 eV on average, nearly always too narrow, and 28 edges of absorption by as much, either way."]}, "run_times": {"this_property": ["HSE06 single point with band energies (24 atoms, 16 k-points, bands at 1 k-point): 38 s on 16 vCPUs (AMD EPYC).", "r²SCAN single point with independent-particle optics, 2 runs (24 atoms, 48 k-points): 1.8 min (1 k-point for the optics, 77 empty bands) and 25 min (110 empty bands) on 4 vCPUs (Intel Xeon).", "Together these used 1.9 vCPU-hours."]}}